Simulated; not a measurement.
{"formula": "Ca2MgAgN", "space_group": "P4/mmm", "property": "Bader charges", "method": {"name": "r²SCAN, with Bader's analysis of the density", "program": "our DFT code", "known_error": "In our tests on over 100 crystals, our DFT code's and VASP's mean charges of an element differed by 0.01 e in the median, and by about 0.3 e at most, in perchlorates, where our DFT code's match a calculation with all the electrons."}, "notes": ["A Bader charge is not an oxidation state: in a salt it's usually smaller, and in an alloy it also counts how the atoms share the space.", "Our own script averages the atoms' charges, and gives any maximum of the density on a bond between two like atoms of a non-metal or metalloid to those atoms.", "Electrons between the atoms, as in an electride, count as an atom's unless the density has a maximum there."], "structure": {"cell": {"a": 4.911, "c": 4.234}, "sites": [["Ca", "2e", 0, 0.5, 0.5], ["Mg", "1a", 0, 0, 0], ["Ag", "1c", 0.5, 0.5, 0], ["N", "1b", 0, 0, 0.5]], "relaxed_in": "r²SCAN", "starting_structure": "a calculated one from the Alexandria database"}, "values": {"mean_charges_e": {"Ca": 1.36, "Mg": 1.46, "Ag": -1.91, "N": -2.26}, "mean_basin_volumes_Å3": {"Ca": 14.2, "Mg": 8.4, "Ag": 43.6, "N": 21.6}}, "ground_state": {"method": "r²SCAN", "program": "our DFT code", "energy_above_hull_meV_per_atom": 89, "magnetic_order": "none"}, "run_times": {"this_property": ["Our DFT code, r²SCAN single point with Bader charges (5 atoms, 784 k-points): 11 s on 4 vCPUs (AMD EPYC)."]}}